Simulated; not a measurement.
{"formula": "TiTaMoGa", "space_group": "P4mm", "property": "relaxed structure and formation energy", "method": {"name": "r²SCAN", "program": "dft", "known_error": "On alloys and other crystals with few anions or none in our tests, it missed measured formation enthalpies by 0.05 eV per atom and volumes by 1.5% on average. Its competing phases and elements may have used any of our builds. Put on one zero, their energies agreed within 0.13 meV per atom in nine of ten, but about one magnetic run in fifty ended in another state."}, "notes": ["A learned potential took the relaxation's first steps, and DFT finished it. No distortion of lower symmetry was looked for, except any that an order of spins or orbitals brings, so the crystal may be unstable against one.", "The values with spin–orbit coupling rest on a further run, with no atom moved. All the others leave it out.", "The hull is built from a list of measured and predicted phases of these elements, in the same method. Most of those were relaxed by a learned potential and then loosely by DFT, which in a few left the potential's cell as it was.", "In our tests the cohesive energies of 22 transition metals missed by 0.4 eV per atom on average, and a compound carries its elements' errors in proportion.", "The states at the Fermi level are averaged over about 0.1 eV.", "Our list of phases has no other structure of this formula, so none was compared."], "structure": {"cell": {"a": 3.279, "c": 5.996}, "sites": [["Ti", "1a", 0, 0, 0], ["Ta", "1a", 0, 0, 0.4885], ["Mo", "1b", 0.5, 0.5, 0.2441], ["Ga", "1b", 0.5, 0.5, 0.7513]], "relaxed_in": "r²SCAN", "before_relaxation": {"source": "a calculated one from the Alexandria database", "space_group": "P4mm", "cell": {"a": 3.295, "c": 6.032}, "sites": [["Ti", "1a", 0, 0, 0], ["Ta", "1a", 0, 0, 0.4873], ["Mo", "1b", 0.5, 0.5, 0.2427], ["Ga", "1b", 0.5, 0.5, 0.7516]]}}, "values": {"formation_energy_eV_per_atom": -0.342, "energy_above_hull_meV_per_atom": 36, "cohesive_energy_eV_per_atom": 5.62, "band_gap_eV": 0.0, "states_at_fermi_level_per_eV_per_atom": 0.36, "unenhanced_sommerfeld_coefficient_mJ_per_K2_per_mol_of_atoms": 0.84, "density_g_per_cm3": 10.16, "volume_Å3_per_atom": 16.11, "magnetic_order": "none", "formation_energy_with_spin_orbit_eV_per_atom": -0.343, "band_gap_with_spin_orbit_eV": 0.0, "states_at_fermi_level_with_spin_orbit_per_eV_per_atom": 0.36, "dimensions_of_bonding": 3, "is_polar": true, "nearest_neighbours_Å": {"Ta–Mo": 2.74, "Ti–Mo": 2.74, "Ti–Ga": 2.76}, "neighbours": {"Ti": "4 Mo at 2.74 Å, 4 Ga at 2.76 Å, 2 Ta at 2.93 and 3.07 Å and 4 Ti at 3.28 Å", "Ta": "4 Mo at 2.74 Å, 4 Ga at 2.80 Å, 2 Ti at 2.93 and 3.07 Å and 4 Ta at 3.28 Å", "Mo": "4 Ti at 2.74 Å, 4 Ta at 2.74 Å, 2 Ga at 2.95 and 3.04 Å and 4 Mo at 3.28 Å", "Ga": "4 Ti at 2.76 Å, 4 Ta at 2.80 Å and 2 Mo at 2.95 and 3.04 Å"}, "shortest_distances_of_other_pairs_Å": {"Ga–Ga": 3.28}, "lowest_mixture_of_other_formulas": [{"formula": "Ti3MoGa2", "space_group": "Cmmm", "share_of_atoms": 0.5, "formation_energy_eV_per_atom": -0.488, "structure_is_from": "Alexandria"}, {"formula": "Ta3Ga2", "space_group": "P4/mbm", "share_of_atoms": 0.208, "formation_energy_eV_per_atom": -0.364, "structure_is_from": "the Materials Project"}, {"formula": "Ta2Mo3", "space_group": "I4/mmm", "share_of_atoms": 0.208, "formation_energy_eV_per_atom": -0.199, "structure_is_from": "Alexandria"}, {"formula": "TaMo", "space_group": "Pm-3m", "share_of_atoms": 0.083, "formation_energy_eV_per_atom": -0.199, "structure_is_from": "OQMD"}], "energy_above_that_mixture_meV_per_atom": 36}, "notes_on_the_results": {"notes": ["The formation energy is relative to ω-Ti (lower in r²SCAN than its usual form), bcc Ta, bcc Mo and α-Ga.", "No lower state came from starting with parallel or opposed spins."]}, "run_times": {"relaxation_and_ground_state": ["The learned potential PET-MAD, first guess at the structure, which DFT may not use (4 atoms): 16 s on 4 vCPUs (AMD EPYC).", "r²SCAN single point, 10 runs: from 8 s (4 atoms, 486 k-points, light settings) to 40 s (8 atoms, 256 k-points, spin-polarised, light settings) on 4 vCPUs (Intel Xeon), summing to 3.2 min.", "r²SCAN relaxation (4 atoms, 576 k-points, 6 steps): 24 s on 4 vCPUs (Intel Xeon).", "r²SCAN relaxation (4 atoms, 3,136 k-points, 4 steps): 15 s on 16 vCPUs (Intel Xeon).", "r²SCAN single point with band energies (4 atoms, 648 k-points, bands at 306 k-points): 18 s on 4 vCPUs (Intel Xeon).", "r²SCAN single point with density of states (4 atoms, 2,250 k-points): 39 s on 4 vCPUs (Intel Xeon).", "r²SCAN+SOC single point with density of states (4 atoms, 2,250 k-points): 29 s on 16 vCPUs (Intel Xeon).", "Together these used 31 vCPU-minutes."]}}